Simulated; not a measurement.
{"formula": "K2Si2O5", "space_group": "Cc", "property": "point defect", "of": {"defect": "Cl on O's site", "site": ["O", "4a", 0.4004, 0.0818, 0.2235]}, "method": {"name": "r²SCAN supercell at one k-point, searched from several starting structures in PBEsol, corrected for its size, and set against HSE06's band edges", "program": "VASP 6.6.1, with our DFT code for the band edges and the permittivity, and pydefect 0.10.1 for the correction"}, "notes": ["Charges from +1 to −1 were calculated, in a supercell of 54 atoms whose images lie 10.0 Å apart. There, at one mean-value k-point, away from Γ, VASP relaxed 14 defect structures with PBEsol, and then, with r²SCAN, the best at each charge that the defect held. A relaxation stops, often at its first step in the second functional, once it is predicted to gain under 4 meV more in the first or 8 meV in the second, and that gain is counted. One that runs out of steps may have up to 50 meV left. The size correction (after Kumagai and Oba) uses a static permittivity of 5.5 to 7.3 by axis. Of three sites it is on the one that is lowest at a charge of +1, by 1.98 and 2.06 eV in PBEsol. Its other charges were started only there, and on another site its levels may differ. Of the 15 sites that O has, only three were calculated.", "The remaining notes are on the crystal's structure and ground state.", "The gap in r²SCAN is typically 20 to 30% too narrow, by our tests."], "caution": "Some of these results are doubtful; see the notes after them.", "values": {"stable_charges": null, "transition_levels": null, "formation_energy_with_fermi_level_at_valence_band_top_eV": null, "formation_energy_with_fermi_level_in_mid_gap_eV": null}, "structure": {"cell": {"a": 16.445, "b": 11.258, "c": 9.958, "beta": 116.19}, "sites": [["K", "4a", 0, 0.015, 0], ["K", "4a", 0.0221, 0.2366, 0.7626], ["K", "4a", 0.0611, 0.4768, 0.9441], ["K", "4a", 0.1587, 0.2236, 0.6012], ["K", "4a", 0.3106, 0.2318, -0.0035], ["K", "4a", 0.363, 0.2413, 0.4082], ["Si", "4a", 0.1046, 0.2713, 0.2158], ["Si", "4a", 0.2007, 0.0269, 0.3541], ["Si", "4a", 0.2205, 0.4839, 0.8026], ["Si", "4a", 0.3284, 0.0175, 0.7001], ["Si", "4a", 0.3416, 0.4823, 0.6433], ["Si", "4a", 0.446, 0.2525, 0.8028], ["O", "4a", 0.0404, 0.298, 0.3023], ["O", "4a", 0.047, 0.2432, 0.0455], ["O", "4a", 0.1199, 0.058, 0.7625], ["O", "4a", 0.1614, 0.3804, 0.8191], ["O", "4a", 0.1658, 0.3915, 0.2402], ["O", "4a", 0.1791, 0.1705, 0.3202], ["O", "4a", 0.2374, 0.015, 0.5372], ["O", "4a", 0.2557, 0.4411, 0.677], ["O", "4a", 0.2907, 0.0039, 0.828], ["O", "4a", 0.3086, 0.4815, 0.4605], ["O", "4a", 0.3647, 0.1558, 0.7126], ["O", "4a", 0.3818, 0.3959, 0.22], ["O", "4a", 0.4004, 0.0818, 0.2235], ["O", "4a", 0.4155, 0.3716, 0.6954], ["O", "4a", 0.4641, 0.2762, 0.9689]], "relaxed_in": "r²SCAN", "starting_structure": "a measured one from the Crystallography Open Database"}, "ground_state": {"method": "r²SCAN", "program": "our DFT code", "energy_above_hull_meV_per_atom": 0, "magnetic_order": "none"}, "notes_on_the_results": {"notes": ["The band edges are HSE06's, by our DFT code, 6.2 eV apart. Aligned by the mean electrostatic potential, HSE06's valence-band top lies 0.81 eV below r²SCAN's, and its conduction-band bottom 0.27 eV above r²SCAN's, whose gap is 5.09 eV with the supercell's settings. Unless it is said below, a deep level stays put while those edges move, so its depth changes by that edge's shift.", "The defect's levels aren't settled, since at a charge of −1 a run didn't finish or didn't settle.", "The study goes on without counting those runs of the defect, so none of the numbers below is settled. As the Fermi level rises through the gap, the defect's charge goes from +1 to −1. (+1/−1) lies 4.22 eV above the valence-band top and 1.95 eV below the conduction-band bottom. It takes more than one electron at once (negative U), and there the charge 0 lies 0.38 eV higher. A missing state could only deepen the donor level.", "At a charge of +1, it has 1 Si at 2.08 Å and 2 K at 2.95 to 3.01 Å, where O had 1 Si at 1.57 Å and 2 K at 2.68 Å, and lies 0.9 Å off the site. At a charge of −1, it has 5 K at 2.89 to 3.23 Å, 6 O at 3.09 to 3.36 Å and 3 Si at 3.23 to 3.52 Å, where O had 1 Si at 1.57 Å, 3 K at 2.67 to 2.76 Å and 1 O at 2.73 Å, and lies 2.1 Å off the site, and 2 O atoms have moved 0.9 Å off their sites.", "Formation energy, not settled: 1.35 eV with the Fermi level in mid-gap (−1.74 eV at the valence-band top and 0.53 eV at the conduction-band bottom), under the conditions of growth that favour the defect most, with chemical potentials, counted from the elements at 0 K, of −3.62 eV for Cl and −4.58 eV for O, in equilibrium with elemental Si, solid K₂Si₄O₉ from the Materials Project and solid KCl from the Materials Project. Where the energy is below zero, the defect would form until it had moved the Fermi level.", "At a charge of −1 the defect can capture a hole from the valence-band top, which frees 3.84 eV. Its luminescence isn't settled, since its levels aren't, so these numbers are only for information. The atoms then move, by 9.0 amu^½ Å in mass-weighted distance, and give 1.83 eV to phonons, so the emission peaks at 2.01 eV. Of that relaxation, 0.52 eV is the correction for the cell's size, mostly for the ions' polarisation beyond it. The motion and its forces are only those within the cell. By the forces that set off that motion, the phonons' mean energy is 61 meV, and so the Huang–Rhys factor is 30. That makes the band 0.79 eV wide at half its height in the cold, and 0.87 eV at 300 K. The two states' parabolas cross 0.55 eV up, which is the classical barrier to capture without light. Any error in HSE06's gap passes into these energies. This capture is at the level (0/−1), 3.84 eV above the valence-band top and 2.33 eV below the conduction-band bottom. That isn't among the levels above, since the state at a charge of 0 misses being stable by 0.38 eV where it comes nearest. In that state, with one unpaired electron and 66% of the atoms' spin on one Si and one Cl, it has 1 Si at 2.51 Å, 5 K at 3.03 to 3.35 Å and 1 O at 3.06 Å, where O had 1 Si at 1.57 Å, 3 K at 2.67 to 2.76 Å and 1 O at 2.73 Å, and lies 1.9 Å off the site.", "At a charge of −1 at least one starting structure didn't settle, or rearranged the whole cell, and is left out.", "At a charge of −1 it has moved so far that it is really an interstitial beside a vacancy. Only the nearest neighbours are listed, so longer bonds may be left out.", "Another form of this crystal is 4 meV per atom lower, so this one may be unstable to a distortion that this supercell can't hold."], "on_the_method": {"known_error": "Twenty donors' levels were 0.15 eV from measured ones on average, but the seven deeper than 0.1 eV were 0.4 off and the worst 1.4; formation energies were 0.5 eV off for Schottky and Frenkel pairs, nearly all in halides, and a like calculation of neutral oxygen vacancies was 0.8 eV off."}}, "run_times": {"this_property": ["Our DFT code, r²SCAN single point (54 atoms, 12 k-points): 25 s on 16 vCPUs (Intel Xeon).", "Our DFT code, HSE06 single point (54 atoms, 9 k-points): 2.9 min on 32 vCPUs (Intel Xeon).", "Our DFT code, r²SCAN single point with band energies (54 atoms, 3×3×3 k-mesh, bands at 4 k-points): 20 s on 16 vCPUs (Intel Xeon).", "Our DFT code, r²SCAN DFPT Γ-point phonons, permittivity and Born charges with their ground state (54 atoms, 12 k-points, further k-points of its own for the field's response): 6.5 min on 16 vCPUs (Intel Xeon).", "pydefect, finite-size charge corrections, 14 runs: 2 to 4 s each on 4 vCPUs, summing to 32 s.", "Its runs, timed or not, include those on the perfect crystal, and any on an element, but not those behind its hull of competing phases."]}}